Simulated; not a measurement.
{"formula": "NbCl5", "space_group": "P2_1/c", "property": "effective masses", "method": {"name": "r²SCAN+rVV10 without spin–orbit coupling or phonons, as the bare bands' conductivity masses, averaged over each edge's carriers at 300 K", "program": "The DFT code and BoltzTraP2 26.3.1"}, "notes": ["A carrier's mass is the harmonic mean over directions.", "The distance to the next band is the least at one k-point, among the states within 0.1 eV of the edge.", "A density-of-states mass gives the effective density of states at 300 K, and can lie under the conductivity mass where a band isn't parabolic.", "Values are capped at 50 mₑ. A heavier mass is only rough, and the interpolation's noise can make it far too light.", "Coordinates of k are in the reciprocal axes of the conventional cell.", "The remaining notes are on the crystal's structure and ground state.", "In a crystal of molecules, the gap in r²SCAN+rVV10 was typically 35 to 45% narrower than by G₀W₀ in our tests."], "structure": {"cell": {"a": 7.785, "b": 10.108, "c": 11.099, "beta": 134.08}, "sites": [["Nb", "4e", 0.2205, 0.1409, 0.166], ["Cl", "4e", 0.0032, 0.6241, 0.2682], ["Cl", "4e", 0.1798, 0.1368, 0.6331], ["Cl", "4e", 0.1803, 0.6125, 0.6398], ["Cl", "4e", 0.3917, 0.1184, 0.0609], ["Cl", "4e", 0.4252, 0.6229, 0.064]], "relaxed_in": "r²SCAN+rVV10", "starting_structure": "a measured one from the Crystallography Open Database"}, "values": {"electron_mass_mₑ": 25, "electron_masses_by_direction_mₑ": {"at 3° from the normal to the bc plane": 16, "along b": 24, "at 3° from c": "over 50"}, "electron_density_of_states_mass_mₑ": 18, "effective_density_of_conduction_states_at_300_K_per_cm3": 1.9e+21, "conduction_bottom_at": "near k = (0.44, 0.06, −0.31)", "distance_to_the_next_conduction_band_eV": 0.0, "hole_mass_mₑ": 6.5, "hole_masses_by_direction_mₑ": {"at 5° from [10−1]": 3.9, "along b": 8.6, "at 21° from [101]": 12}, "hole_density_of_states_mass_mₑ": 10, "effective_density_of_valence_states_at_300_K_per_cm3": 8.1e+20, "valence_top_at": "near k = (0.21, 0.06, −0.67)", "distance_to_the_next_valence_band_eV": 0.0}, "ground_state": {"method": "r²SCAN+rVV10", "program": "dft", "energy_above_hull_meV_per_atom": 0, "magnetic_order": "none"}, "notes_on_the_results": {"notes": ["Electrons, whose edge lies at a point near k = (0.44, 0.06, −0.31): 16.4 mₑ at 3° from the normal to the bc plane, 24.5 along b and 51 at 3° from c, with a harmonic mean of 24.8. Their density-of-states mass, with all bands and valleys, is 17.9 mₑ. At the edge's own wavevector, the next band lies 0.02 eV higher. Among the states within 0.1 eV of the edge, that vertical distance falls to zero."], "on_the_method": {"known_error": "We have no test on crystals of molecules or on bands as narrow as its electrons' and holes', whose masses depend strongly on the functional, and whose real carriers often hop as small polarons."}}, "run_times": {"this_property": ["r²SCAN+rVV10 single point with band energies, 5 runs (24 atoms, 16 k-points): from 14 s (bands at 36 k-points) to 49 s (bands at 320 k-points) on 16 vCPUs (AMD EPYC), summing to 2.9 min.", "r²SCAN+rVV10 single point with band energies (24 atoms, 16 k-points, bands at 2 k-points): 18 s on 4 vCPUs (AMD EPYC).", "BoltzTraP2, band interpolation and Boltzmann transport (24 atoms, 24 bands, 451 irreducible k-points): 10 s on 4 vCPUs (AMD EPYC).", "Together these used 48 vCPU-minutes."]}}